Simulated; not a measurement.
{"formula": "CaCoF5", "space_group": "C2/m", "property": "magnetic ground state among collinear orders", "method": {"name": "r²SCAN+U (U = 2.3 eV on Co)", "program": "dft", "known_error": "On oxides and halides with a U in our tests, it told rightly whether a magnet has a net moment or is an antiferromagnet in 158 of 184, missed measured ordered moments by 0.3 μB on average, and gave an order to 10 of 11 that really have none. Its competing phases and elements may have used any of our builds. Put on one zero, their energies agreed within 0.13 meV per atom in nine of ten, but about one magnetic run in fifty ended in another state."}, "notes": ["The moments are spins alone, and a site's is that within a sphere whose radius is about 0.4 of its atom's shortest bond.", "A label such as F2 counts that element's sites, in the structure's order.", "In our tests on five chlorides and bromides, the gap in r²SCAN with a U was up to 1.5 eV too narrow. We have tested no fluoride, whose gap may be several eV too narrow."], "caution": "Some of these results are doubtful; see the notes after them.", "values": {"magnetic_order": "antiferromagnetic", "kind_of_order_is_decided_in_this_method": true, "net_moment_μB_per_formula_unit": 0.0, "site_moments_μB": {"Co": [3.11, -3.11], "F2": [0.15, -0.15], "F3": [0.07, -0.07]}, "list_of_orders": [{"order": "the ground state's order (spins opposed in all of the Co–Co pairs at 3.87 Å, half at 5.50 Å, half at 5.57 Å and all at 6.49 Å)", "energy_meV_per_magnetic_atom": -71}, {"order": "spins opposed in all of the Co–Co pairs at 3.87 Å, half at 5.50 Å, half at 5.57 Å and none at 6.49 Å", "energy_meV_per_magnetic_atom": -70}, {"order": "spins opposed in none of the Co–Co pairs at 3.87 Å, none at 5.50 Å, all at 5.57 Å and all at 6.49 Å", "energy_meV_per_magnetic_atom": -2.1}, {"order": "spins opposed in none of the Co–Co pairs at 3.87 Å, all at 5.50 Å, none at 5.57 Å and all at 6.49 Å", "energy_meV_per_magnetic_atom": -2.1}, {"order": "parallel spins", "energy_meV_per_magnetic_atom": 0}]}, "structure": {"cell": {"a": 10.335, "b": 3.854, "c": 6.507, "beta": 128.34}, "sites": [["Ca", "2a", 0, 0, 0], ["Co", "2d", 0, 0.5, 0.5], ["F", "2c", 0, 0, 0.5], ["F", "4i", 0.2735, 0, 0.2902], ["F", "4i", 0.4889, 0, 0.1891]], "relaxed_in": "r²SCAN+U (U = 2.3 eV on Co)", "starting_structure": "a calculated one from the Open Quantum Materials Database"}, "ground_state": {"method": "r²SCAN+U", "program": "dft", "energy_above_hull_meV_per_atom": 23}, "notes_on_the_results": {"notes": ["By their coarse meshes of k-points, the list's energies can be several meV off.", "The crystal's relaxation began in space group Cm with 7 atoms in the primitive cell, and ended within 0.03 Å of the higher symmetry of space group C2/m.", "The crystal lies 23 meV per atom above another structure of this formula, one from OQMD in space group C2/c.", "Spins are opposed in all of the Co–Co pairs at 3.85 Å and in half at 5.52 Å. The spins form alternating (1 1 −1) layers, 3.3 Å apart. The pairs that F bridges at over 140° are Co–F–Co at 3.85 Å (180°), all opposed.", "This is the lowest state found from 11 collinear starts. The list's distances and energies, per Co, are from rougher runs with fewer k-points, on the structure relaxed from parallel spins. With the two compared states relaxed and with the full k-points, this state lies 71 meV per Co below parallel spins. The list leaves out further states, from −0.1 up.", "The electrons with a U may settle in several states, and this is the lowest that a search found in this cell."]}}